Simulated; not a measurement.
{"formula": "SrGaO(BO3)", "space_group": "Pbam", "property": "spin–orbit splittings at the band edges", "method": {"name": "r²SCAN with spin–orbit coupling", "program": "dft", "known_error": "In our tests on 11 semiconductors with no atom heavier than tellurium, r²SCAN's split-off energies were typically 5% under the measured ones (in Carrier and Wei, arXiv:cond-mat/0403409), while its gaps are usually too narrow, and its spin splittings have had only one test against measurement (Sakano et al., arXiv:1205.3005)."}, "notes": ["The bands, and so the gap, were made self-consistent with spin–orbit coupling, with no atom moved.", "The crystal has an inversion, which with time reversal keeps every level twofold, so no band's spins are split.", "The remaining notes are on the crystal's structure and ground state.", "The gap in r²SCAN is typically 20 to 30% too narrow, by our tests."], "caution": "The crystal's structure or ground state is in some doubt; see the notes after the results.", "structure": {"cell": {"a": 9.036, "b": 15.44, "c": 5.912}, "sites": [["Sr", "4g", 0.0726, 0.121, 0], ["Sr", "4h", 0.2138, 0.9796, 0.5], ["Ga", "8i", 0.0379, 0.6536, 0.2493], ["B", "4g", 0.2063, 0.425, 0], ["B", "4h", 0.0178, 0.1873, 0.5], ["O", "4g", 0.1547, 0.6454, 0], ["O", "4g", 0.1614, 0.9674, 0], ["O", "4h", 0.0294, 0.0993, 0.5], ["O", "4h", 0.1229, 0.6078, 0.5], ["O", "8i", 0.0105, 0.2309, 0.2956], ["O", "8i", 0.1406, 0.4034, 0.2037]], "relaxed_in": "r²SCAN", "starting_structure": "a calculated one from the Materials Project"}, "values": {"r²SCAN_gap_without_the_coupling_eV": 4.44, "r²SCAN_gap_with_the_coupling_eV": 4.44, "valence_top_at": "Γ", "conduction_bottom_at": "Γ", "valence_spin_splitting_meV": 0, "valence_spin_splitting_coefficient_α_eV_Å": 0, "conduction_spin_splitting_meV": 0, "conduction_spin_splitting_coefficient_α_eV_Å": 0}, "ground_state": {"method": "r²SCAN", "program": "dft", "energy_above_hull_meV_per_atom": 5, "magnetic_order": "none"}, "notes_on_the_results": {"notes": ["Without the coupling, neither edge is a threefold level that lies clear of the other bands, so no split-off energy is given.", "The remaining notes are on the crystal's structure and ground state.", "The crystal's relaxation began in space group P2_12_12 with 56 atoms in the primitive cell, and ended within 0.03 Å of the higher symmetry of space group Pbam.", "The crystal lies 5 meV per atom above another structure of this formula, a measured one (COD 1511162) in space group Pccn."]}, "run_times": {"this_property": ["r²SCAN+SOC single point with band energies (56 atoms, 12 k-points, with a search for the band edges over many further k-points): 75 s on 16 vCPUs (AMD EPYC)."]}}